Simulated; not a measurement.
{"formula": "Li4V(BO3)2", "space_group": "Pnnm", "property": "relaxed structure and formation energy", "method": {"name": "r²SCAN+U (U = 1 eV on V)", "program": "dft", "known_error": "On oxides and halides with a U in our tests, it missed measured formation enthalpies by 0.03 eV per atom and volumes by 1% on average. Its competing phases and elements may have used any of our builds. Put on one zero, their energies agreed within 0.13 meV per atom in nine of ten, but about one magnetic run in fifty ended in another state."}, "notes": ["A learned potential took the relaxation's first steps, and DFT finished it. No distortion of lower symmetry was looked for, except any that an order of spins or orbitals brings, so the crystal may be unstable against one.", "The hull is built from a list of measured and predicted phases of these elements, in the same method. Most of those were relaxed by a learned potential and then loosely by DFT, which in a few left the potential's cell as it was.", "The energies of the metals with a U, and of O₂, F₂ and Cl₂, each have a shift that is fitted to measured formation enthalpies.", "A label such as Li1 counts that element's sites, in the structure's order.", "The formation energy is relative to bcc Li, V's fitted energy, α-rhombohedral B and O₂'s fitted energy.", "Our list of phases has no other structure of this formula, so none was compared.", "The relaxed crystal is itself among the listed phases, one from the Materials Project.", "Its gap is called direct or indirect in the zone of the magnetic cell, which is twice as large as the crystal's primitive cell and folds its bands.", "In our tests on oxides, the gap in r²SCAN with a U missed measured ones by 0.5 eV on average, and was about as often too wide as too narrow.", "r²SCAN+U can choose the wrong magnetic order, or give one to a crystal that really has none."], "caution": "Some of these results are doubtful; see the notes after them.", "structure": {"cell": {"a": 7.779, "b": 9.177, "c": 3.292}, "sites": [["Li", "4g", 0.1744, 0.4483, 0], ["Li", "4g", 0.4864, 0.7998, 0], ["V", "2a", 0, 0, 0], ["B", "4g", 0.2262, 0.7038, 0], ["O", "4g", 0.0704, 0.6373, 0], ["O", "4g", 0.24, 0.8541, 0], ["O", "4g", 0.375, 0.6175, 0]], "relaxed_in": "r²SCAN+U (U = 1 eV on V)", "before_relaxation": {"source": "a calculated one from the Alexandria database", "space_group": "Pnnm", "cell": {"a": 7.879, "b": 9.286, "c": 3.381}, "sites": [["Li", "4g", 0.174, 0.4455, 0], ["Li", "4g", 0.4905, 0.7993, 0], ["V", "2a", 0, 0, 0], ["B", "4g", 0.2279, 0.7026, 0], ["O", "4g", 0.0725, 0.637, 0], ["O", "4g", 0.2421, 0.8524, 0], ["O", "4g", 0.3758, 0.6161, 0]]}}, "values": {"formation_energy_eV_per_atom": -2.458, "energy_above_hull_meV_per_atom": 26, "band_gap_eV": 3.15, "gap_is_direct": false, "least_direct_gap_eV": 3.16, "density_g_per_cm3": 2.77, "volume_Å3_per_atom": 9.04, "magnetic_order": "antiferromagnetic", "kind_of_order_is_decided_in_this_method": true, "net_moment_μB_per_formula_unit": 0.0, "dimensions_of_bonding": 3, "is_polar": false, "nearest_neighbours_Å": {"B–O": 1.36, "Li–O": 1.86, "V–O": 2.19}, "neighbours": {"Li1": "5 O at 1.91 to 2.20 Å [distorted LiO₅ trigonal bipyramid]", "Li2": "4 O (2 at 1.86, 1 at 1.88 and 1 at 1.98 Å) [LiO₄, with angles of 77, 105, 116 and 124°]", "V": "6 O (4 at 2.19 and 2 at 2.30 Å) [VO₆ octahedron, angles 83 to 97°]", "B": "3 O (1 at 1.36, 1 at 1.38 and 1 at 1.40 Å)", "O1": "1 B at 1.36 Å and 4 Li (2 at 1.86, 1 at 1.91 and 1 at 2.06 Å)", "O2": "1 B at 1.38 Å, 3 Li (2 at 1.97 and 1 at 1.98 Å) and 1 V at 2.30 Å", "O3": "1 B at 1.40 Å, 2 Li at 1.88 and 2.20 Å and 2 V at 2.19 Å"}, "shortest_distances_of_other_pairs_Å": {"Li–B": 2.21, "Li–Li": 2.48, "Li–V": 3.06, "V–V": 3.29}, "lowest_mixture_of_other_formulas": [{"formula": "Li3BO3", "space_group": "P2_1/c", "share_of_atoms": 0.449, "formation_energy_eV_per_atom": -2.484, "structure_is_from": "the Materials Project"}, {"formula": "LiBO2", "space_group": "I-42d", "share_of_atoms": 0.359, "formation_energy_eV_per_atom": -2.636, "structure_is_from": "the Materials Project"}, {"formula": "Li2V5O7", "space_group": "P-1", "share_of_atoms": 0.179, "formation_energy_eV_per_atom": -2.353, "structure_is_from": "our own calculations"}, {"formula": "V", "share_of_atoms": 0.013}], "energy_above_that_mixture_meV_per_atom": 26}, "notes_on_the_results": {"notes": ["Through its 5 O, Li1 shares edges with 3 Li, 2 V and 1 B, and corners with 5 Li (Li–O–Li 113 to 162°) and 3 B. Through its 4 O, Li2 shares edges with 2 Li and 1 B, and corners with 5 Li (Li–O–Li 115 to 162°), 3 V and 2 B. Through its 6 O, V shares edges with 4 Li and 2 V, and corners with 6 Li and 6 B. Through its 3 O, B shares edges with 2 Li, and corners with 5 Li and 3 V.", "The lowest calculated mixture of competing phases rests on the fitted energy of V, with which that metal's compounds are usually off by 0.1 eV for each of its atoms, and seldom by over 0.3. Alloys and other metal-rich compounds of V are left out in r²SCAN+U, and one of them might lower the mixture.", "Occupations of the d shells' natural orbitals, out of 1 for each spin, with U = 1 eV on V: V, majority 1.00, 0.99 × 2, 0.13, 0.12 and minority 0.11, 0.10, 0.03 × 3."]}, "run_times": {"relaxation_and_ground_state": ["The learned potential PET-OMat, first guess at the structure, which DFT may not use (26 atoms): 16 s on 4 vCPUs (AMD EPYC).", "r²SCAN+U single point, 6 runs (26 atoms): from 15 s (36 k-points, light settings) to 33 s (72 k-points, spin-polarised, light settings) on 4 vCPUs (Intel Xeon), summing to 2.2 min.", "r²SCAN+U single point, 7 runs (spin-polarised): from 7 s (52 atoms, 16 k-points, light settings) to 66 s (52 atoms, 80 k-points) on 16 vCPUs, summing to 2.9 min.", "r²SCAN+U relaxation, 2 runs (spin-polarised, 6 steps): 30 s (26 atoms, 40 k-points) and 42 s (52 atoms, 24 k-points) on 16 vCPUs (Intel Xeon).", "r²SCAN+U single point with band energies, 2 runs (52 atoms, 80 k-points, spin-polarised): 70 s (bands at 30 k-points) and 2.4 min (bands at 58 k-points) on 16 vCPUs (Intel Xeon).", "Together these used 2.2 vCPU-hours."]}}